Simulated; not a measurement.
{"formula": "CaMgSi2O6", "space_group": "C2/c", "property": "relaxed structure and ground state", "method": {"name": "rev-vdW-DF2", "program": "VASP 6.6.1", "in_general": "The crystal is relaxed with density functional theory in VASP, a plane-wave PAW code, using rev-vdW-DF2, a nonlocal van der Waals functional, with spin. DFT starts from a learned potential's guess (PET-MAD or PET-OMat) where that lies near the starting structure, and from the starting structure too where the guess goes far. A few collinear magnetic orders are tried wherever a moment survives, and the relaxation keeps the starting symmetry unless such an order lowers it. All this is at 0 K, for perfectly ordered crystals, without zero-point energy, spin–orbit coupling or a Hubbard U. VASP gives the energies, forces and stresses, and our own optimiser moves the atoms and the cell, with the stress corrected for the finite cutoff."}, "values": {"volume_Å3_per_atom": 11.1, "density_g_per_cm3": 3.24, "formation_energy_eV_per_atom": -3.089, "band_gap_eV": 5.12, "least_direct_gap_eV": 5.12, "magnetic_order": "none"}, "structure": {"cell": {"a": 9.8, "b": 8.917, "c": 5.276, "beta": 105.69}, "sites": [["Ca", "4e", 0, 0.1976, 0.25], ["Mg", "4e", 0, 0.5912, 0.25], ["Si", "8f", 0.2137, 0.0943, 0.7701], ["O", "8f", 0.1152, 0.4113, 0.1422], ["O", "8f", 0.1378, 0.2515, 0.6755], ["O", "8f", 0.1484, 0.0206, 0.0072]], "relaxed_in": "rev-vdW-DF2", "starting_structure": "a measured one from the Crystallography Open Database", "before_relaxation": {"space_group": "C2/c", "cell": {"a": 9.74, "b": 8.917, "c": 5.25, "beta": 105.87}, "sites": [["Ca", "4e", 0, 0.1985, 0.25], ["Mg", "4e", 0, 0.5919, 0.25], ["Si", "8f", 0.2138, 0.0932, 0.7706], ["O", "8f", 0.1155, 0.4131, 0.1419], ["O", "8f", 0.1391, 0.2502, 0.6822], ["O", "8f", 0.1493, 0.0174, 0.0046]]}}, "measured": ["Measured at an unlisted temperature: a = 9.740 Å, b = 8.917 Å, c = 5.250 Å and β = 105.87° (Thompson and Downs, American Mineralogist, 2007; COD 1000007). The relaxed volume is 1.2% larger. In the measured cell, the relaxed fractional coordinates put every atom within 0.04 Å of its measured place."], "notes_on_the_results": {"notes": ["Relaxed CaMgSi₂O₆: space group C2/c, 20 atoms in the primitive cell, 11.10 Å³ per atom, 3.24 g/cm³", "Neighbours: Ca has 8 O at 2.34 to 2.69 Å. Mg has 6 O (2 at 2.06, 2 at 2.07 and 2 at 2.13 Å) [MgO₆ octahedron, angles 82 to 94°]. Si has 4 O at 1.60 to 1.70 Å [SiO₄ tetrahedron, angles 103 to 118°]. O1 has 1 Si at 1.62 Å, 2 Mg at 2.07 and 2.13 Å and 1 Ca at 2.36 Å. O2 has 1 Si at 1.60 Å, 1 Mg at 2.06 Å and 1 Ca at 2.34 Å. O3 has 2 Si at 1.69 and 1.70 Å (135° apart) and 2 Ca at 2.58 and 2.69 Å. The shortest Mg–Mg distance is 3.10 Å, Ca–Si 3.11 Å, Si–Si 3.13 Å, Mg–Si 3.23 Å and Ca–Mg 3.24 Å.", "Formation energy: −3.089 eV per atom, from fcc Ca (space group Fm-3m), hcp Mg (space group P6_3/mmc), Si (space group Fd-3m) and O₂ molecules.", "Magnetism: no moments survive from a start with parallel spins.", "Band gap (rev-vdW-DF2): 5.12 eV, direct, at Γ."]}, "run_times": {"this_calculation": ["VASP, rev-vdW-DF2 single point, 2 runs (20 atoms): 57 s (24 k-points, spin-polarised, light settings) and 1.7 min (90 k-points) on 32 vCPUs.", "The learned potential PET-OMat, finite-difference Hessian to precondition DFT's relaxation (20 atoms): 12 s on 4 vCPUs (AMD EPYC).", "VASP, rev-vdW-DF2 relaxation (20 atoms, 24 k-points, 3 steps): 95 s on 32 vCPUs (AMD EPYC).", "VASP, rev-vdW-DF2 single point with band energies (20 atoms, 45 k-points, bands at 120 k-points): 2.8 min on 32 vCPUs (AMD EPYC).", "Together these used 3.8 vCPU-hours."]}}